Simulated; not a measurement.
{"formula": "Sc4InC2As", "space_group": "P-6m2", "property": "orbital make-up of the electronic states", "method": {"name": "r²SCAN, with Löwdin's projections of the states", "program": "our DFT code", "known_error": "In our tests on 61 crystals, our DFT code and VASP agreed within 0.05 eV on a centre and 1 point on a share nine times in ten, but another choice of orbitals often changes a share by 10 to 60% of itself, and typically moves a centre by 0.1 eV, or by 0.3 for an early metal's d and 0.7 for a metal's p."}, "notes": ["Our DFT code projects the states on free atoms' orbitals, made orthogonal by Löwdin's method, and our own script averages over energy, so counts and shares are approximate.", "A shell's centre is the mean energy of the middle 80% of its filled states, over all its element's atoms, and its marks are the means around their 10% and 90% points. Its count includes its share of the bonds, so a formally empty shell has one too.", "Energies are from the Fermi level, and states are counted down to −17 eV. A shell may have gaps between its marks, so its centre is a mean and needn't be a level. Weight in a distant band can pull a mark far out, and the centre too.", "Densities of states are of both spins, and are converged to about 5%, except beside narrow peaks and in dips. Those at the Fermi level are averaged over about 0.1 eV, so beside a steep edge they take in its tail.", "The rest of the states lies in shells that aren't named, such as most elements' outer s, or in no orbital, as between the atoms. Most metals' empty p shells aren't projected on, so their neighbours' counts and shares take in part of that weight.", "The d shell of Sc is wide enough to take in part of the neighbours' states, so its weight in the filled states and at the Fermi level can be too high.", "These states are calculated without spin–orbit coupling, which would split In 5p."], "values": {"filled_shells": {"Sc 3d": {"electrons_per_atom": 1.7, "centre_eV": null, "lower_mark_eV": null, "upper_mark_eV": -0.5}, "In 5s": {"electrons_per_atom": 1.3, "centre_eV": -4.81, "lower_mark_eV": -7.3, "upper_mark_eV": -1.9}, "In 5p": {"electrons_per_atom": 2.3, "centre_eV": -1.8, "lower_mark_eV": null, "upper_mark_eV": -0.2}, "C 2p": {"electrons_per_atom": 3.5, "centre_eV": -1.9, "lower_mark_eV": -3.2, "upper_mark_eV": -1.2}, "As 4s": {"electrons_per_atom": 1.7, "centre_eV": -10.73, "lower_mark_eV": -11.9, "upper_mark_eV": -8.2}, "As 4p": {"electrons_per_atom": 3.8, "centre_eV": -2.73, "lower_mark_eV": -4.4, "upper_mark_eV": -0.8}}, "states_at_the_fermi_level_per_eV_per_atom": 0.33, "mean_states_per_eV_per_atom_in_ranges_from_the_fermi_level": {"−1.5 to 0 eV": 0.62, "−0.3 to 0 eV": 0.5, "0 to 0.3 eV": 0.22, "0 to 1.5 eV": 0.4}, "shares_at_the_fermi_level_percent": {"Sc 3d": 45, "In 5p": 25, "As 4p": 20, "C 2p": 3, "In 5s": 3, "the rest": 4}, "states_at_the_fermi_level_per_eV_per_atom_of_its_element": {"Sc 3d": 0.3, "In 5s": 0.069, "In 5p": 0.68, "C 2p": 0.036, "As 4s": 0.007, "As 4p": 0.52}}, "structure": {"cell": {"a": 3.366, "c": 14.232}, "sites": [["Sc", "2g", 0, 0, 0.3557], ["Sc", "2h", "1/3", "2/3", 0.1836], ["In", "1a", 0, 0, 0], ["C", "2i", "2/3", "1/3", 0.2687], ["As", "1d", "1/3", "2/3", 0.5]], "relaxed_in": "r²SCAN", "starting_structure": "a calculated one from the Open Quantum Materials Database"}, "ground_state": {"method": "r²SCAN", "program": "our DFT code", "energy_above_hull_meV_per_atom": 76, "magnetic_order": "none"}, "notes_on_the_results": {"notes": ["Part of Sc 3d lies far down, among the s bands, which pull its lower mark down to −7.4 eV, and can pull its centre too, which comes out at −2.18 eV, so neither is given as a value.", "Part of In 5p lies far down, among the s bands, which pull its lower mark down to −5.8 eV, so that isn't given as a value.", "Within 1.5 eV of the Fermi level the density of states, per eV and atom and averaged over about 0.1 eV, is highest (1.46) at −1.25 eV. It stays above half of that from −1.88 to −1.12 eV, which reaches beyond those 1.5 eV. Within 1.5 eV of the Fermi level it is lowest (0.22) at +0.15 eV."]}, "run_times": {"this_property": ["Our DFT code, r²SCAN single point with density of states (8 atoms, 432 k-points, 2,420-point k-mesh for the density of states): 43 s on 4 vCPUs (AMD EPYC)."]}}